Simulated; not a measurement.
{"formula": "V2MoPt", "space_group": "P4/mmm", "property": "orbital make-up of the electronic states", "method": {"name": "r²SCAN, with Löwdin's projections of the states", "program": "our DFT code", "known_error": "In our tests on 61 crystals, our DFT code and VASP agreed within 0.05 eV on a centre and 1 point on a share nine times in ten, but another choice of orbitals often changes a share by 10 to 60% of itself, and typically moves a centre by 0.1 eV, or by 0.3 for an early metal's d and 0.7 for a metal's p."}, "notes": ["Our DFT code projects the states on free atoms' orbitals, made orthogonal by Löwdin's method, and our own script averages over energy, so counts and shares are approximate.", "A shell's centre is the mean energy of the middle 80% of its filled states, over all its element's atoms, and its marks are the means around their 10% and 90% points. Its count includes its share of the bonds, so a formally empty shell has one too.", "Energies are from the Fermi level, and states are counted down to −12 eV, or −17 for V 3d and Mo 4d. A shell may have gaps between its marks, so its centre is a mean and needn't be a level. Weight in a distant band can pull a mark far out, and the centre too.", "Densities of states are of both spins, and are converged to about 5%, except beside narrow peaks and in dips. Those at the Fermi level are averaged over about 0.1 eV, so beside a steep edge they take in its tail.", "The rest of the states lies in shells that aren't named, such as most elements' outer s, or in no orbital, as between the atoms. Most metals' empty p shells aren't projected on, so their neighbours' counts and shares take in part of that weight.", "These states are calculated without spin–orbit coupling, which would split Pt 5d.", "The remaining notes are on the crystal's structure and ground state.", "r²SCAN can give a metal moments that are too large, or that the real one lacks, and can choose the wrong order."], "structure": {"cell": {"a": 4.247, "c": 3.208}, "sites": [["V", "2e", 0, 0.5, 0.5], ["Mo", "1a", 0, 0, 0], ["Pt", "1c", 0.5, 0.5, 0]], "relaxed_in": "r²SCAN", "starting_structure": "a calculated one from the Alexandria database"}, "values": {"filled_shells": {"V 3d": {"electrons_per_atom": 3.8, "centre_eV": -1.99, "lower_mark_eV": -4.8, "upper_mark_eV": -0.3}, "Mo 4d": {"electrons_per_atom": 5.4, "centre_eV": -2.3, "lower_mark_eV": -4.8, "upper_mark_eV": -0.8}, "Pt 5d": {"electrons_per_atom": 8.8, "centre_eV": -4.39, "lower_mark_eV": -5.5, "upper_mark_eV": -1.9}}, "states_at_the_fermi_level_per_eV_per_atom": 0.88, "mean_states_per_eV_per_atom_in_ranges_from_the_fermi_level": {"−1.5 to 0 eV": 1.06, "−0.3 to 0 eV": 1.11, "0 to 0.3 eV": 0.78, "0 to 1.5 eV": 0.91}, "shares_at_the_fermi_level_percent": {"V 3d": 70, "Pt 5d": 12, "Mo 4d": 7, "the rest": 11}, "states_at_the_fermi_level_per_eV_per_atom_of_its_element": {"V 3d": 1.23, "Mo 4d": 0.25, "Pt 5d": 0.42}}, "ground_state": {"method": "r²SCAN", "program": "our DFT code", "energy_above_hull_meV_per_atom": 88, "magnetic_order": "ferrimagnetic"}, "notes_on_the_results": {"notes": ["Within 1.5 eV of the Fermi level the density of states, per eV and atom and averaged over about 0.1 eV, is highest (1.47) at −1.40 eV. Within 1.5 eV of the Fermi level it is lowest (0.77) at +0.10 eV."]}, "run_times": {"this_property": ["Our DFT code, r²SCAN single point with density of states (4 atoms, 891 k-points, 5,120-point k-mesh for the density of states, spin-polarised): 39 s on 4 vCPUs (AMD EPYC)."]}}